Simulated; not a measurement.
{"formula": "ZrNiGe", "space_group": "Pnma", "property": "optical response and colour of a metal", "method": {"name": "r²SCAN", "program": "dft", "known_error": "In our tests on 21 metals, its reflectance near 633 nm missed the measured one by 4 percentage points in the median, but by 19 to 28 in copper, TiN and AuAl₂, and in an earlier test by 38 in VN."}, "notes": ["The spectrum is that of independent particles, without local fields or spin–orbit coupling. The free electrons' damping isn't calculated, but taken as 0.1 eV. The transitions between bands are smeared by 0.1 eV, and their lifetimes, which would smooth peaks and dips, are left out.", "A reflectance is a flat surface's at normal incidence, and the colour is that of its mirror reflection in daylight. They and ε are means over polarisations. The film is free-standing and has that mean ε, and the sunlight is AM1.5G. The sphere is far smaller than the wavelength, and a value for a range is a mean over photon energy."], "caution": "Some of these results are doubtful; see the notes after them.", "structure": {"cell": {"a": 6.56, "b": 3.879, "c": 7.328}, "sites": [["Zr", "4c", 0.0165, 0.25, 0.1914], ["Ni", "4c", 0.1395, 0.25, 0.5625], ["Ge", "4c", 0.2676, 0.25, 0.8873]], "relaxed_in": "r²SCAN", "starting_structure": "a calculated one from the Materials Project"}, "values": {"unscreened_plasma_energy_of_free_electrons_eV": null, "polarisation_of_plasmon_and_onset": "none, as they are those of the mean ε", "lowest_plasmon_eV": null, "interband_onset_eV": null, "reflectance_percent": {"450 nm": 48, "550 nm": 47, "633 nm": 51, "650 nm": 51}, "permittivity_at_633_nm": {"ε1": 4.5, "ε2": 21}, "interband_ε2": {"0.5 eV": 29, "0.75 eV": 42, "1 eV": 42, "1.25 eV": 33, "1.5 eV": 25, "2 eV": 21, "3 eV": 14, "5 eV": 10}, "colour_CIELAB": {"L*": 75, "a*": 1, "b*": 1, "C*": 2}, "sunlight_absorbed_by_an_opaque_piece_percent": 47, "daylight_through_a_10_nm_film_percent": 24, "width_of_hyperbolic_range_eV": 0.0, "absorption_of_a_small_sphere_in_water_um2_per_um3": {"400 to 700 nm": 13, "700 to 1350 nm": 4.3}, "mean_interband_ε2_from_800_to_2500_nm": 35}, "ground_state": {"method": "r²SCAN", "program": "dft", "energy_above_hull_meV_per_atom": 33, "magnetic_order": "none"}, "notes_on_the_results": {"notes": ["In this method it is a semimetal, whose few free carriers depend on how the Fermi level is smeared. Their plasma energy comes out about 1.2 eV (1.0 along a, 1.4 along b and 1.3 along c), which is too rough to count as a value, and the plasmon gets none either.", "Up to 8 eV, the mean ε₂ of the transitions between bands has a local peak of 41 at 0.8 eV. It is already over 1 at 0.3 eV, the lowest energy that is looked at, so no onset is given.", "At 633 nm, by axis, ε is 3.1 + 15i along a, 2.5 + 20i along b and 7.8 + 29i along c. Depending on the polarisation, it reflects 46% along a, 51% along b and 56% along c, a contrast of 10 points.", "The absorption of a small sphere of it in water has no strong, clear peak between 0.5 and 5 eV, but rises to 41 μm² per μm³ by 5 eV. The sphere's plasmon needs ε₁ near −3.5 and a small ε₂.", "From 5.37 eV to 6.08 eV, ε₁ is negative for one polarisation and positive for another, and that is the widest of several such stretches. But to count as hyperbolic it has to be larger in size than ε₂ in both, and no such range is 0.05 eV wide. Within that stretch it comes nearest at 5.84 eV, where ε is −1.5 + 8.4i along a, −1.4 + 11i along b and 0.59 + 8.5i along c.", "The remaining notes are on the crystal's structure and ground state.", "The crystal lies 33 meV per atom above another structure of this formula, one built by analogy with a form of ZrNiSn, in space group F-43m."]}, "run_times": {"this_property": ["r²SCAN single point with independent-particle optics (12 atoms, 320 k-points, 97 empty bands): 51 min on 4 vCPUs (AMD EPYC)."]}}